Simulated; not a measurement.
{"formula": "C17H13BrClNO", "space_group": "P-1", "property": "electric field gradients and quadrupole couplings", "method": {"name": "r²SCAN+rVV10", "program": "dft", "known_error": "In our tests on 74 crystals, 83 quadrupole couplings of various elements lay typically 10% from the measured ones, and within 25% four times in five, though small ones can be far off."}, "notes": ["The gradients are for atoms at rest. Vzz is the tensor's principal value of largest size. A coupling is the size of eQVzz/h, for the isotope's tabulated quadrupole moment Q (Stone, IAEA, INDC(NDS)-0833, 2021). A site's number counts its element's sites in the structure's order.", "Our tests had no ²H, and no ¹⁴N in a molecule. Where water or a CH₃, NH₃ or NH₄ group turns, a measured coupling is an average, and can be far smaller.", "The remaining notes are on the crystal's structure and ground state.", "In a crystal of molecules, the gap in r²SCAN+rVV10 was typically 35 to 45% narrower than by G₀W₀ in our tests."], "caution": "Some of these results are doubtful; see the notes after them.", "values": {"sites": {"C1": {"Vzz_1e21_V_per_m2": 2.39, "asymmetry": 0.26}, "C2": {"Vzz_1e21_V_per_m2": 2.78, "asymmetry": 0.05}, "C3": {"Vzz_1e21_V_per_m2": 2.83, "asymmetry": 0.31}, "C4": {"Vzz_1e21_V_per_m2": -3.4, "asymmetry": 0.1}, "C5": {"Vzz_1e21_V_per_m2": 2.73, "asymmetry": 0.34}, "C6": {"Vzz_1e21_V_per_m2": 2.67, "asymmetry": 0.1}, "C7": {"Vzz_1e21_V_per_m2": -1.04, "asymmetry": 0.79}, "C8": {"Vzz_1e21_V_per_m2": -3.51, "asymmetry": 0.73}, "C9": {"Vzz_1e21_V_per_m2": 2.38, "asymmetry": 0.18}, "C10": {"Vzz_1e21_V_per_m2": 2.57, "asymmetry": 0.19}, "C11": {"Vzz_1e21_V_per_m2": 2.57, "asymmetry": 0.36}, "C12": {"Vzz_1e21_V_per_m2": 1.99, "asymmetry": 0.56}, "C13": {"Vzz_1e21_V_per_m2": 2.58, "asymmetry": 0.08}, "C14": {"Vzz_1e21_V_per_m2": 2.4, "asymmetry": 0.08}, "C15": {"Vzz_1e21_V_per_m2": 2.48, "asymmetry": 0.36}, "C16": {"Vzz_1e21_V_per_m2": 2.44, "asymmetry": 0.19}, "C17": {"Vzz_1e21_V_per_m2": -3.4, "asymmetry": 0.95}, "H1": {"Vzz_1e21_V_per_m2": 2.91, "asymmetry": 0.07, "isotope": "2H", "quadrupole_coupling_size_MHz": 0.201, "highest_NQR_line_MHz": 0.154}, "H2": {"Vzz_1e21_V_per_m2": 2.83, "asymmetry": 0.07, "isotope": "2H", "quadrupole_coupling_size_MHz": 0.196, "highest_NQR_line_MHz": 0.15}, "H3": {"Vzz_1e21_V_per_m2": 2.14, "asymmetry": 0.24, "isotope": "2H", "quadrupole_coupling_size_MHz": 0.148, "highest_NQR_line_MHz": 0.12}, "H4": {"Vzz_1e21_V_per_m2": 2.88, "asymmetry": 0.07, "isotope": "2H", "quadrupole_coupling_size_MHz": 0.199, "highest_NQR_line_MHz": 0.153}, "H5": {"Vzz_1e21_V_per_m2": 2.89, "asymmetry": 0.08, "isotope": "2H", "quadrupole_coupling_size_MHz": 0.2, "highest_NQR_line_MHz": 0.153}, "H6": {"Vzz_1e21_V_per_m2": 2.83, "asymmetry": 0.07, "isotope": "2H", "quadrupole_coupling_size_MHz": 0.195, "highest_NQR_line_MHz": 0.15}, "H7": {"Vzz_1e21_V_per_m2": 2.92, "asymmetry": 0.08, "isotope": "2H", "quadrupole_coupling_size_MHz": 0.202, "highest_NQR_line_MHz": 0.155}, "H8": {"Vzz_1e21_V_per_m2": 2.89, "asymmetry": 0.07, "isotope": "2H", "quadrupole_coupling_size_MHz": 0.199, "highest_NQR_line_MHz": 0.153}, "H9": {"Vzz_1e21_V_per_m2": 3.61, "asymmetry": 0.12, "isotope": "2H", "quadrupole_coupling_size_MHz": 0.249, "highest_NQR_line_MHz": 0.194}, "H10": {"Vzz_1e21_V_per_m2": 2.89, "asymmetry": 0.09, "isotope": "2H", "quadrupole_coupling_size_MHz": 0.2, "highest_NQR_line_MHz": 0.154}, "H11": {"Vzz_1e21_V_per_m2": 2.8, "asymmetry": 0.07, "isotope": "2H", "quadrupole_coupling_size_MHz": 0.194, "highest_NQR_line_MHz": 0.149}, "H12": {"Vzz_1e21_V_per_m2": 3.32, "asymmetry": 0.13, "isotope": "2H", "quadrupole_coupling_size_MHz": 0.23, "highest_NQR_line_MHz": 0.18}, "H13": {"Vzz_1e21_V_per_m2": 2.64, "asymmetry": 0.04, "isotope": "2H", "quadrupole_coupling_size_MHz": 0.182, "highest_NQR_line_MHz": 0.139}, "O": {"Vzz_1e21_V_per_m2": 13.8, "asymmetry": 0.76, "isotope": "17O", "quadrupole_coupling_size_MHz": 8.56, "highest_NQR_line_MHz": 2.36}, "N": {"Vzz_1e21_V_per_m2": -8.23, "asymmetry": 0.35, "isotope": "14N", "quadrupole_coupling_size_MHz": 4.07, "highest_NQR_line_MHz": 3.41}, "Br": {"Vzz_1e21_V_per_m2": 71.6, "asymmetry": 0.1, "isotope": "79Br", "quadrupole_coupling_size_MHz": 535, "highest_NQR_line_MHz": 268}, "Cl": {"Vzz_1e21_V_per_m2": 34.8, "asymmetry": 0.07, "Vzz_axis": "towards a neighbouring C", "isotope": "35Cl", "quadrupole_coupling_size_MHz": 68.7, "highest_NQR_line_MHz": 34.4}}}, "structure": {"cell": {"a": 4.718, "b": 10.707, "c": 14.693, "alpha": 110.24, "beta": 97.51, "gamma": 94.37}, "sites": [["C", "2i", 0.0235, 0.1819, 0.0103], ["C", "2i", 0.0385, 0.4492, 0.1289], ["C", "2i", 0.0697, 0.2259, 0.4517], ["C", "2i", 0.0705, 0.3924, 0.3763], ["C", "2i", 0.1223, 0.6497, 0.8508], ["C", "2i", 0.1261, 0.7838, 0.9111], ["C", "2i", 0.1776, 0.6746, 0.6905], ["C", "2i", 0.1808, 0.2831, 0.9916], ["C", "2i", 0.1849, 0.8454, 0.6135], ["C", "2i", 0.1912, 0.4163, 0.0508], ["C", "2i", 0.1957, 0.3418, 0.4467], ["C", "2i", 0.2937, 0.6166, 0.7667], ["C", "2i", 0.3103, 0.7959, 0.6865], ["C", "2i", 0.3145, 0.9651, 0.6079], ["C", "2i", 0.3111, 0.0127, 0.2562], ["C", "2i", 0.4356, 0.1286, 0.2493], ["C", "2i", 0.4405, 0.9667, 0.328], ["H", "2i", 0.0149, 0.0782, 0.9628], ["H", "2i", 0.0486, 0.5543, 0.1738], ["H", "2i", 0.0447, 0.5461, 0.3422], ["H", "2i", 0.1656, 0.1872, 0.506], ["H", "2i", 0.1131, 0.958, 0.2083], ["H", "2i", 0.2498, 0.8626, 0.8966], ["H", "2i", 0.218, 1.0011, 0.5522], ["H", "2i", 0.3125, 0.495, 0.036], ["H", "2i", 0.3435, 0.427, 0.7682], ["H", "2i", 0.33, 0.163, 0.1941], ["H", "2i", 0.3929, 0.3962, 0.4956], ["H", "2i", 0.4272, 0.4534, 0.6714], ["H", "2i", 0.5169, 0.662, 0.7982], ["O", "2i", 0.2013, 0.5094, 0.3761], ["N", "2i", 0.2815, 0.4701, 0.7184], ["Br", "2i", 0.2653, 0.8053, 0.3361], ["Cl", "2i", 0.3613, 0.2415, 0.8914]], "relaxed_in": "r²SCAN+rVV10", "starting_structure": "a measured one from the Crystallography Open Database"}, "ground_state": {"method": "r²SCAN+rVV10", "program": "dft", "energy_above_hull_meV_per_atom": 227, "magnetic_order": "none"}, "notes_on_the_results": {"notes": ["By Löwdin's projections, Cl's p orbital along the axis of Vzz holds 1.27 electrons, and the two across it 1.94 each on average. These counts move charge from anions to cations, so they compare only between sites with like neighbours, and to about 0.03 electron. In our tests such counts followed large changes of a gradient, but not always those of about 10%.", "Where the asymmetry is near 1, Vzz's sign and axis say little."]}, "run_times": {"this_property": ["r²SCAN+rVV10 single point with electric field gradients (68 atoms, 72 k-points): 38 s on 16 vCPUs (Intel Xeon).", "r²SCAN+rVV10 single point (68 atoms, 72 k-points): 47 s on 16 vCPUs (AMD EPYC).", "Together these used 23 vCPU-minutes."]}}